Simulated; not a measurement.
{"material": "amorphous Hf₀.₈Ti₀.₂O₁.₂₂N₀.₅₂ on 4H-SiC", "family": "amorphous insulators on GaN and silicon carbide", "design": {"channel": "4H-SiC", "host": "Hf", "guest": "Ti", "share": 0.2, "nitrogen": 0.3}, "what": "one periodic stack of amorphous Hf₀.₈Ti₀.₂O₁.₂₂N₀.₅₂ and 4H-SiC(0001), with two interfaces", "formula": "Hf29Ti7C120H24N22O51Si120", "method": "Quenched from the melt with the learned potential PET-MAD, and partly relaxed in r²SCAN with the channel's inner planes held. The barriers use this stack's line-up, HSE06 edges for the channel, and dielectric-dependent PBE0 edges for the vibrating glass. The channel is two mirrored halves, whose backs are capped with hydrogen and face each other across a gap.", "check_against_measurements": {"summary": "Barriers for holes were compared with 18 photoemission values from three groups, mostly of simple oxides on GaN. A change of insulator within one group's values was 0.63 eV off, against 1.03 eV for predicting no change, but among the metal oxides alone it was hardly better than predicting no change. Barriers for electrons failed the same check (1.6 eV off, no better than no change), and oxynitrides, the interface's own dipole and the other properties are unchecked.", "properties": {"barrier for holes": {"bar": "missed, with an error in a change of 0.63 eV, where 0.5 was allowed and predicting no change gives 1.03", "least_change_taken_as_resolved": "0.65 eV"}}, "failed": {"barrier for electrons": "an error in a change of 1.63 eV, against a bar of 0.50 and 1.60 for predicting no change"}}, "known_limit": "Against 12 measured cases on GaN and SiC, ten of this method's conduction edges were within about 0.8 eV, as often high as low. MgO's was about 3 eV too low, and that of an oxide of Al and Ti 1.5 eV too high. So a change in the barrier for electrons between insulators was no better than predicting none.", "caveats": ["By our own rule, a cell is partly crystallised if its cations' strongest Bragg peak is over half a perfect crystal's. Glassy ones have 0.15 to 0.4 of it, and some lie between.", "The hybrid's gaps of these glasses can miss those of real films by about 2 eV either way. Silica's is 9.9 eV against a measured 8.9 (Afanas'ev and Stesmans, 2000), and MgO's barriers on GaN are 2.3 eV for holes and 0.1 for electrons, against a measured 1.2 and 2.8 (Supardan and colleagues, 2019)."], "against_photoemission": "This very pair wasn't compared. In the check's HfO₂ on 4H-SiC, the insulator's conduction edge over the channel's valence edge is 0.23 eV above one group's measured value, and the barrier for holes is 0.57 eV above one group's measured value. Nitrogen moves the valence edge, and this design may miss by another amount.", "quench_ps": 13.8, "partly_crystallised": false, "strongest_bragg_peak_of_the_cations": 0.455, "barriers_ev": {"electrons": -0.047, "holes": 0.903}, "r2scan_gap_at_one_k_point_ev": 2.144, "largest_force_left_ev_angstrom": 0.118, "structure_from_learned_potential": {"lattice_angstrom": [[9.228, 5.328, 0.0], [-9.228, 5.328, 0.0], [0.0, 0.0, 43.512]], "sites_fractional": [["Si", 0.9952, 0.5079, 0.6312], ["Si", 0.1718, 0.8373, 0.6296], ["Si", 0.9997, 0.0026, 0.6309], ["Si", 0.1661, 0.3368, 0.6294], ["Si", 0.3314, 0.6676, 0.6271], ["Si", 0.3336, 0.1671, 0.6325], ["Si", 0.4981, 0.5006, 0.6295], ["Si", 0.6646, 0.8335, 0.6292], ["Si", 0.5053, 0.0055, 0.6285], ["Si", 0.668, 0.3338, 0.629], ["Si", 0.8291, 0.6689, 0.6292], ["Si", 0.8356, 0.1699, 0.6299], ["C", 0.1648, 0.6683, 0.6151], ["C", 0.3366, 0.004, 0.6154], ["C", 0.1667, 0.1685, 0.6166], ["C", 0.3326, 0.5008, 0.6148], ["C", 0.4995, 0.8355, 0.6148], ["C", 0.4992, 0.3335, 0.6161], ["C", 0.6633, 0.6672, 0.6147], ["C", 0.8337, 0.0016, 0.6157], ["C", 0.6703, 0.1693, 0.6147], ["C", 0.8303, 0.5027, 0.6149], ["C", 0.0018, 0.8361, 0.6164], ["C", 0.9999, 0.3393, 0.6164], ["Si", 0.1657, 0.6667, 0.5718], ["Si", 0.3339, 0.0011, 0.5721], ["Si", 0.1667, 0.1667, 0.5726], ["Si", 0.3332, 0.4997, 0.5715], ["Si", 0.5, 0.8338, 0.5715], ["Si", 0.4996, 0.3331, 0.5724], ["Si", 0.6659, 0.6664, 0.5717], ["Si", 0.8337, 0.0004, 0.5721], ["Si", 0.6674, 0.1671, 0.5716], ["Si", 0.8327, 0.5004, 0.5718], ["Si", 0.0005, 0.8341, 0.5724], ["Si", 0.9998, 0.3346, 0.5724], ["C", 0.1667, 0.5, 0.5576], ["C", 0.3333, 0.8333, 0.5576], ["C", 0.1667, 1.0, 0.5576], ["C", 0.3333, 0.3333, 0.5576], ["C", 0.5, 0.6667, 0.5576], ["C", 0.5, 0.1667, 0.5576], ["C", 0.6667, 0.5, 0.5576], ["C", 0.8333, 0.8333, 0.5576], ["C", 0.6667, 1.0, 0.5576], ["C", 0.8333, 0.3333, 0.5576], ["C", 0.0, 0.6667, 0.5576], ["C", 0.0, 0.1667, 0.5576], ["Si", 0.1667, 0.5, 0.5141], ["Si", 0.3333, 0.8333, 0.5141], ["Si", 0.1667, 1.0, 0.5141], ["Si", 0.3333, 0.3333, 0.5141], ["Si", 0.5, 0.6667, 0.5141], ["Si", 0.5, 0.1667, 0.5141], ["Si", 0.6667, 0.5, 0.5141], ["Si", 0.8333, 0.8333, 0.5141], ["Si", 0.6667, 1.0, 0.5141], ["Si", 0.8333, 0.3333, 0.5141], ["Si", 0.0, 0.6667, 0.5141], ["Si", 0.0, 0.1667, 0.5141], ["C", 0.1667, 0.6667, 0.4996], ["C", 0.3333, 0.0, 0.4996], ["C", 0.1667, 0.1667, 0.4996], ["C", 0.3333, 0.5, 0.4996], ["C", 0.5, 0.8333, 0.4996], ["C", 0.5, 0.3333, 0.4996], ["C", 0.6667, 0.6667, 0.4996], ["C", 0.8333, 0.0, 0.4996], ["C", 0.6667, 0.1667, 0.4996], ["C", 0.8333, 0.5, 0.4996], ["C", 0.0, 0.8333, 0.4996], ["C", 0.0, 0.3333, 0.4996], ["Si", 0.1667, 0.6667, 0.4562], ["Si", 0.3333, 0.0, 0.4562], ["Si", 0.1667, 0.1667, 0.4562], ["Si", 0.3333, 0.5, 0.4562], ["Si", 0.5, 0.8333, 0.4562], ["Si", 0.5, 0.3333, 0.4562], ["Si", 0.6667, 0.6667, 0.4562], ["Si", 0.8333, 0.0, 0.4562], ["Si", 0.6667, 0.1667, 0.4562], ["Si", 0.8333, 0.5, 0.4562], ["Si", 0.0, 0.8333, 0.4562], ["Si", 0.0, 0.3333, 0.4562], ["C", 1.0, 0.5, 0.4419], ["C", 0.1667, 0.8333, 0.4419], ["C", 0.0, 0.0, 0.4419], ["C", 0.1667, 0.3333, 0.4419], ["C", 0.3333, 0.6667, 0.4419], ["C", 0.3333, 0.1667, 0.4419], ["C", 0.5, 0.5, 0.4419], ["C", 0.6667, 0.8333, 0.4419], ["C", 0.5, 1.0, 0.4419], ["C", 0.6667, 0.3333, 0.4419], ["C", 0.8333, 0.6667, 0.4419], ["C", 0.8333, 0.1667, 0.4419], ["Si", 1.0, 0.5, 0.3983], ["Si", 0.1667, 0.8333, 0.3983], ["Si", 0.0, 0.0, 0.3983], ["Si", 0.1667, 0.3333, 0.3983], ["Si", 0.3333, 0.6667, 0.3983], ["Si", 0.3333, 0.1667, 0.3983], ["Si", 0.5, 0.5, 0.3983], ["Si", 0.6667, 0.8333, 0.3983], ["Si", 0.5, 1.0, 0.3983], ["Si", 0.6667, 0.3333, 0.3983], ["Si", 0.8333, 0.6667, 0.3983], ["Si", 0.8333, 0.1667, 0.3983], ["C", 0.1667, 0.6667, 0.3838], ["C", 0.3333, 0.0, 0.3838], ["C", 0.1667, 0.1667, 0.3838], ["C", 0.3333, 0.5, 0.3838], ["C", 0.5, 0.8333, 0.3838], ["C", 0.5, 0.3333, 0.3838], ["C", 0.6667, 0.6667, 0.3838], ["C", 0.8333, 0.0, 0.3838], ["C", 0.6667, 0.1667, 0.3838], ["C", 0.8333, 0.5, 0.3838], ["C", 0.0, 0.8333, 0.3838], ["C", 0.0, 0.3333, 0.3838], ["H", 0.1667, 0.6667, 0.3593], ["H", 0.3333, 0.0, 0.3593], ["H", 0.1667, 0.1667, 0.3593], ["H", 0.3333, 0.5, 0.3593], ["H", 0.5, 0.8333, 0.3593], ["H", 0.5, 0.3333, 0.3593], ["H", 0.6667, 0.6667, 0.3593], ["H", 0.8333, 0.0, 0.3593], ["H", 0.6667, 0.1667, 0.3593], ["H", 0.8333, 0.5, 0.3593], ["H", 0.0, 0.8333, 0.3593], ["H", 0.0, 0.3333, 0.3593], ["Si", 0.0004, 0.4992, 0.999], ["Si", 0.1581, 0.8276, 0.999], ["Si", 0.9998, 0.0003, 0.9989], ["Si", 0.1717, 0.3361, 0.998], ["Si", 0.3366, 0.6693, 0.0003], ["Si", 0.3336, 0.1674, 0.9987], ["Si", 0.5025, 0.5039, 0.9995], ["Si", 0.6684, 0.8385, 0.9997], ["Si", 0.497, 0.9991, 0.0005], ["Si", 0.665, 0.3339, 0.0006], ["Si", 0.8315, 0.6636, 0.002], ["Si", 0.835, 0.1671, 0.9985], ["C", 0.1668, 0.6659, 0.0138], ["C", 0.33, 0.9981, 0.0133], ["C", 0.1675, 0.1677, 0.0132], ["C", 0.3353, 0.5014, 0.0139], ["C", 0.5009, 0.8357, 0.0145], ["C", 0.4991, 0.335, 0.0139], ["C", 0.6658, 0.6693, 0.0142], ["C", 0.8348, 0.0024, 0.014], ["C", 0.6662, 0.1658, 0.0135], ["C", 0.8336, 0.4976, 0.0149], ["C", 0.9977, 0.8336, 0.0149], ["C", 0.0019, 0.3327, 0.0133], ["Si", 0.1665, 0.6664, 0.0575], ["Si", 0.3325, 0.9995, 0.0574], ["Si", 0.1667, 0.1669, 0.0572], ["Si", 0.3334, 0.4998, 0.0576], ["Si", 0.5001, 0.8339, 0.058], ["Si", 0.4996, 0.3338, 0.0577], ["Si", 0.6662, 0.6672, 0.0579], ["Si", 0.8339, 0.0007, 0.0576], ["Si", 0.6669, 0.1664, 0.0576], ["Si", 0.8337, 0.4994, 0.0581], ["Si", 1.0, 0.8339, 0.0579], ["Si", 0.0004, 0.333, 0.0572], ["C", 0.1667, 0.5, 0.0722], ["C", 0.3333, 0.8333, 0.0722], ["C", 0.1667, 1.0, 0.0722], ["C", 0.3333, 0.3333, 0.0722], ["C", 0.5, 0.6667, 0.0722], ["C", 0.5, 0.1667, 0.0722], ["C", 0.6667, 0.5, 0.0722], ["C", 0.8333, 0.8333, 0.0722], ["C", 0.6667, 1.0, 0.0722], ["C", 0.8333, 0.3333, 0.0722], ["C", 0.0, 0.6667, 0.0722], ["C", 0.0, 0.1667, 0.0722], ["Si", 0.1667, 0.5, 0.1157], ["Si", 0.3333, 0.8333, 0.1157], ["Si", 0.1667, 1.0, 0.1157], ["Si", 0.3333, 0.3333, 0.1157], ["Si", 0.5, 0.6667, 0.1157], ["Si", 0.5, 0.1667, 0.1157], ["Si", 0.6667, 0.5, 0.1157], ["Si", 0.8333, 0.8333, 0.1157], ["Si", 0.6667, 1.0, 0.1157], ["Si", 0.8333, 0.3333, 0.1157], ["Si", 0.0, 0.6667, 0.1157], ["Si", 0.0, 0.1667, 0.1157], ["C", 0.1667, 0.6667, 0.1302], ["C", 0.3333, 0.0, 0.1302], ["C", 0.1667, 0.1667, 0.1302], ["C", 0.3333, 0.5, 0.1302], ["C", 0.5, 0.8333, 0.1302], ["C", 0.5, 0.3333, 0.1302], ["C", 0.6667, 0.6667, 0.1302], ["C", 0.8333, 0.0, 0.1302], ["C", 0.6667, 0.1667, 0.1302], ["C", 0.8333, 0.5, 0.1302], ["C", 0.0, 0.8333, 0.1302], ["C", 0.0, 0.3333, 0.1302], ["Si", 0.1667, 0.6667, 0.1736], ["Si", 0.3333, 0.0, 0.1736], ["Si", 0.1667, 0.1667, 0.1736], ["Si", 0.3333, 0.5, 0.1736], ["Si", 0.5, 0.8333, 0.1736], ["Si", 0.5, 0.3333, 0.1736], ["Si", 0.6667, 0.6667, 0.1736], ["Si", 0.8333, 0.0, 0.1736], ["Si", 0.6667, 0.1667, 0.1736], ["Si", 0.8333, 0.5, 0.1736], ["Si", 0.0, 0.8333, 0.1736], ["Si", 0.0, 0.3333, 0.1736], ["C", 1.0, 0.5, 0.1879], ["C", 0.1667, 0.8333, 0.1879], ["C", 0.0, 0.0, 0.1879], ["C", 0.1667, 0.3333, 0.1879], ["C", 0.3333, 0.6667, 0.1879], ["C", 0.3333, 0.1667, 0.1879], ["C", 0.5, 0.5, 0.1879], ["C", 0.6667, 0.8333, 0.1879], ["C", 0.5, 1.0, 0.1879], ["C", 0.6667, 0.3333, 0.1879], ["C", 0.8333, 0.6667, 0.1879], ["C", 0.8333, 0.1667, 0.1879], ["Si", 1.0, 0.5, 0.2315], ["Si", 0.1667, 0.8333, 0.2315], ["Si", 0.0, 0.0, 0.2315], ["Si", 0.1667, 0.3333, 0.2315], ["Si", 0.3333, 0.6667, 0.2315], ["Si", 0.3333, 0.1667, 0.2315], ["Si", 0.5, 0.5, 0.2315], ["Si", 0.6667, 0.8333, 0.2315], ["Si", 0.5, 1.0, 0.2315], ["Si", 0.6667, 0.3333, 0.2315], ["Si", 0.8333, 0.6667, 0.2315], ["Si", 0.8333, 0.1667, 0.2315], ["C", 0.1667, 0.6667, 0.246], ["C", 0.3333, 0.0, 0.246], ["C", 0.1667, 0.1667, 0.246], ["C", 0.3333, 0.5, 0.246], ["C", 0.5, 0.8333, 0.246], ["C", 0.5, 0.3333, 0.246], ["C", 0.6667, 0.6667, 0.246], ["C", 0.8333, 0.0, 0.246], ["C", 0.6667, 0.1667, 0.246], ["C", 0.8333, 0.5, 0.246], ["C", 0.0, 0.8333, 0.246], ["C", 0.0, 0.3333, 0.246], ["H", 0.1667, 0.6667, 0.2705], ["H", 0.3333, 0.0, 0.2705], ["H", 0.1667, 0.1667, 0.2705], ["H", 0.3333, 0.5, 0.2705], ["H", 0.5, 0.8333, 0.2705], ["H", 0.5, 0.3333, 0.2705], ["H", 0.6667, 0.6667, 0.2705], ["H", 0.8333, 0.0, 0.2705], ["H", 0.6667, 0.1667, 0.2705], ["H", 0.8333, 0.5, 0.2705], ["H", 0.0, 0.8333, 0.2705], ["H", 0.0, 0.3333, 0.2705], ["O", 0.9729, 0.8071, 0.7107], ["Ti", 0.7446, 0.5024, 0.8117], ["O", 0.841, 0.1732, 0.6677], ["Hf", 0.6885, 0.1383, 0.7043], ["O", 0.5435, 0.9493, 0.7254], ["Hf", 0.8013, 0.8333, 0.6982], ["N", 0.0018, 0.4912, 0.9592], ["O", 0.2016, 0.6379, 0.7789], ["N", 0.8314, 0.166, 0.9571], ["O", 0.244, 0.6628, 0.8982], ["O", 0.5236, 0.0087, 0.6667], ["O", 0.5485, 0.8095, 0.7828], ["Ti", 0.7394, 0.9542, 0.7622], ["O", 0.4029, 0.6682, 0.8469], ["N", 0.3359, 0.162, 0.6719], ["N", 0.5778, 0.8633, 0.9023], ["Hf", 0.5567, 0.18, 0.8736], ["Hf", 0.1701, 0.9957, 0.7014], ["N", 0.7432, 0.8436, 0.8397], ["N", 0.559, 0.2096, 0.7246], ["O", 0.3473, 0.671, 0.9624], ["O", 0.4272, 0.486, 0.7843], ["N", 0.9917, 0.9983, 0.9588], ["O", 0.881, 0.2896, 0.7239], ["O", 0.7195, 0.3422, 0.8474], ["Ti", 0.0954, 0.0457, 0.8808], ["O", 0.9274, 0.0356, 0.8948], ["O", 0.3848, 0.5162, 0.9066], ["Hf", 0.3836, 0.8275, 0.8719], ["O", 0.5427, 0.3411, 0.8995], ["O", 0.4837, 0.4922, 0.6675], ["N", 0.1617, 0.409, 0.7262], ["O", 0.0629, 0.8122, 0.7964], ["O", 0.824, 0.0221, 0.7188], ["Hf", 0.3753, 0.8043, 0.7625], ["O", 0.8175, 0.6759, 0.6664], ["O", 0.208, 0.2085, 0.9042], ["O", 0.5073, 0.5107, 0.9606], ["Ti", 0.0507, 0.6527, 0.8216], ["N", 0.7399, 0.6638, 0.7916], ["Hf", 0.3288, 0.5165, 0.6969], ["Ti", 0.6454, 0.9963, 0.9378], ["O", 0.9968, 0.0057, 0.6695], ["O", 0.4044, 0.1581, 0.8399], ["N", 0.5841, 0.51, 0.8415], ["O", 0.9796, 0.5309, 0.6678], ["Hf", 0.3864, 0.3389, 0.9303], ["O", 0.3984, 0.0018, 0.8968], ["Hf", 0.8994, 0.3555, 0.8678], ["Ti", 0.9097, 0.6062, 0.7001], ["Hf", 0.6147, 0.5475, 0.7549], ["O", 0.4885, 0.9944, 0.9606], ["O", 0.7208, 0.517, 0.7179], ["Ti", 0.8928, 0.8403, 0.8138], ["O", 0.0801, 0.3096, 0.7811], ["O", 0.5635, 0.0051, 0.8504], ["N", 0.3425, 0.1695, 0.9589], ["Hf", 0.7298, 0.5473, 0.8783], ["O", 0.6772, 0.7479, 0.7351], ["N", 0.1862, 0.3453, 0.9574], ["N", 0.1382, 0.8193, 0.9596], ["N", 0.14, 0.142, 0.7251], ["Hf", 0.736, 0.9929, 0.8685], ["O", 0.6626, 0.3323, 0.9627], ["O", 0.8643, 0.4834, 0.8994], ["O", 0.1169, 0.916, 0.9041], ["O", 0.8245, 0.6529, 0.9649], ["Hf", 0.5163, 0.326, 0.6941], ["O", 0.1675, 0.3482, 0.6677], ["Hf", 0.3693, 0.847, 0.6939], ["O", 0.3295, 0.667, 0.6652], ["O", 0.2725, 0.9045, 0.7247], ["Hf", 0.014, 0.2176, 0.7029], ["Hf", 0.2363, 0.9864, 0.814], ["O", 0.0833, 0.5078, 0.8459], ["Hf", 0.5786, 0.6933, 0.927], ["N", 0.8929, 0.984, 0.7864], ["Hf", 0.9495, 0.8105, 0.9372], ["Hf", 0.5697, 0.6819, 0.8194], ["Hf", 0.3005, 0.9838, 0.9382], ["Hf", 0.0308, 0.4573, 0.7574], ["O", 0.249, 0.1728, 0.7902], ["N", 0.5949, 0.3629, 0.7851], ["N", 0.0701, 0.0051, 0.8383], ["Hf", 0.0157, 0.173, 0.9346], ["O", 0.3902, 0.9893, 0.7827], ["O", 0.0609, 0.3684, 0.9007], ["O", 0.6685, 0.3219, 0.6668], ["O", 0.1956, 0.8469, 0.6672], ["O", 0.0197, 0.5936, 0.7284], ["Hf", 0.5699, 0.1725, 0.769], ["Hf", 0.8156, 0.3467, 0.9366], ["O", 0.7204, 0.1146, 0.7709], ["O", 0.663, 0.8283, 0.6665], ["Hf", 0.2456, 0.4839, 0.8683], ["O", 0.3614, 0.6899, 0.7225], ["N", 0.6603, 0.8538, 0.9601], ["Hf", 0.183, 0.5315, 0.9366], ["N", 0.7356, 0.1828, 0.8986], ["N", 0.8961, 0.6416, 0.8427], ["O", 0.894, 0.1828, 0.8437], ["O", 0.4281, 0.4251, 0.7248], ["Hf", 0.2431, 0.307, 0.7551], ["O", 0.9162, 0.4967, 0.7936], ["Hf", 0.4106, 0.3381, 0.8203], ["N", 0.7539, 0.7018, 0.9077], ["O", 0.24, 0.8242, 0.8395], ["N", 0.2303, 0.3257, 0.8411], ["Hf", 0.0435, 0.1738, 0.8163]]}, "structure_after_r2scan": {"lattice_angstrom": [[9.228, 5.328, 0.0], [-9.228, 5.328, 0.0], [0.0, 0.0, 43.512]], "sites_fractional": [["Si", 0.996, 0.5065, 0.6312], ["Si", 0.1722, 0.8356, 0.6297], ["Si", 0.9997, 0.0014, 0.6311], ["Si", 0.1663, 0.3354, 0.6295], ["Si", 0.3318, 0.6661, 0.6273], ["Si", 0.3338, 0.1654, 0.6326], ["Si", 0.499, 0.4996, 0.6296], ["Si", 0.665, 0.8323, 0.6294], ["Si", 0.5053, 0.0041, 0.6289], ["Si", 0.6687, 0.3342, 0.6288], ["Si", 0.8299, 0.6678, 0.6293], ["Si", 0.8353, 0.1684, 0.6302], ["C", 0.1654, 0.667, 0.6151], ["C", 0.3368, 0.0026, 0.6156], ["C", 0.1667, 0.1674, 0.6168], ["C", 0.333, 0.4997, 0.615], ["C", 0.4998, 0.8344, 0.615], ["C", 0.4994, 0.3327, 0.616], ["C", 0.664, 0.6665, 0.6149], ["C", 0.8337, 0.0006, 0.6159], ["C", 0.6702, 0.1685, 0.615], ["C", 0.8315, 0.5023, 0.6149], ["C", 0.0022, 0.8353, 0.6166], ["C", 0.0, 0.3379, 0.6166], ["Si", 0.1658, 0.6664, 0.5718], ["Si", 0.3341, 0.0008, 0.5722], ["Si", 0.1667, 0.1664, 0.5727], ["Si", 0.3332, 0.4995, 0.5716], ["Si", 0.5, 0.8336, 0.5717], ["Si", 0.4995, 0.3329, 0.5724], ["Si", 0.6659, 0.6661, 0.5718], ["Si", 0.8337, 0.0001, 0.5723], ["Si", 0.6673, 0.1668, 0.5718], ["Si", 0.833, 0.5004, 0.5719], ["Si", 0.0006, 0.8339, 0.5725], ["Si", 0.9998, 0.3344, 0.5725], ["C", 0.1667, 0.5, 0.5576], ["C", 0.3333, 0.8333, 0.5576], ["C", 0.1667, 1.0, 0.5576], ["C", 0.3333, 0.3333, 0.5576], ["C", 0.5, 0.6667, 0.5576], ["C", 0.5, 0.1667, 0.5576], ["C", 0.6667, 0.5, 0.5576], ["C", 0.8333, 0.8333, 0.5576], ["C", 0.6667, 1.0, 0.5576], ["C", 0.8333, 0.3333, 0.5576], ["C", 0.0, 0.6667, 0.5576], ["C", 0.0, 0.1667, 0.5576], ["Si", 0.1667, 0.5, 0.5141], ["Si", 0.3333, 0.8333, 0.5141], ["Si", 0.1667, 1.0, 0.5141], ["Si", 0.3333, 0.3333, 0.5141], ["Si", 0.5, 0.6667, 0.5141], ["Si", 0.5, 0.1667, 0.5141], ["Si", 0.6667, 0.5, 0.5141], ["Si", 0.8333, 0.8333, 0.5141], ["Si", 0.6667, 1.0, 0.5141], ["Si", 0.8333, 0.3333, 0.5141], ["Si", 0.0, 0.6667, 0.5141], ["Si", 0.0, 0.1667, 0.5141], ["C", 0.1667, 0.6667, 0.4996], ["C", 0.3333, 0.0, 0.4996], ["C", 0.1667, 0.1667, 0.4996], ["C", 0.3333, 0.5, 0.4996], ["C", 0.5, 0.8333, 0.4996], ["C", 0.5, 0.3333, 0.4996], ["C", 0.6667, 0.6667, 0.4996], ["C", 0.8333, 0.0, 0.4996], ["C", 0.6667, 0.1667, 0.4996], ["C", 0.8333, 0.5, 0.4996], ["C", 0.0, 0.8333, 0.4996], ["C", 0.0, 0.3333, 0.4996], ["Si", 0.1667, 0.6667, 0.4562], ["Si", 0.3333, 0.0, 0.4562], ["Si", 0.1667, 0.1667, 0.4562], ["Si", 0.3333, 0.5, 0.4562], ["Si", 0.5, 0.8333, 0.4562], ["Si", 0.5, 0.3333, 0.4562], ["Si", 0.6667, 0.6667, 0.4562], ["Si", 0.8333, 0.0, 0.4562], ["Si", 0.6667, 0.1667, 0.4562], ["Si", 0.8333, 0.5, 0.4562], ["Si", 0.0, 0.8333, 0.4562], ["Si", 0.0, 0.3333, 0.4562], ["C", 1.0, 0.5, 0.4419], ["C", 0.1667, 0.8333, 0.4419], ["C", 0.0, 0.0, 0.4419], ["C", 0.1667, 0.3333, 0.4419], ["C", 0.3333, 0.6667, 0.4419], ["C", 0.3333, 0.1667, 0.4419], ["C", 0.5, 0.5, 0.4419], ["C", 0.6667, 0.8333, 0.4419], ["C", 0.5, 1.0, 0.4419], ["C", 0.6667, 0.3333, 0.4419], ["C", 0.8333, 0.6667, 0.4419], ["C", 0.8333, 0.1667, 0.4419], ["Si", 1.0, 0.5, 0.3983], ["Si", 0.1667, 0.8333, 0.3983], ["Si", 0.0, 0.0, 0.3983], ["Si", 0.1667, 0.3333, 0.3983], ["Si", 0.3333, 0.6667, 0.3983], ["Si", 0.3333, 0.1667, 0.3983], ["Si", 0.5, 0.5, 0.3983], ["Si", 0.6667, 0.8333, 0.3983], ["Si", 0.5, 1.0, 0.3983], ["Si", 0.6667, 0.3333, 0.3983], ["Si", 0.8333, 0.6667, 0.3983], ["Si", 0.8333, 0.1667, 0.3983], ["C", 0.1667, 0.6667, 0.3838], ["C", 0.3333, 0.0, 0.3838], ["C", 0.1667, 0.1667, 0.3838], ["C", 0.3333, 0.5, 0.3838], ["C", 0.5, 0.8333, 0.3838], ["C", 0.5, 0.3333, 0.3838], ["C", 0.6667, 0.6667, 0.3838], ["C", 0.8333, 0.0, 0.3838], ["C", 0.6667, 0.1667, 0.3838], ["C", 0.8333, 0.5, 0.3838], ["C", 0.0, 0.8333, 0.3838], ["C", 0.0, 0.3333, 0.3838], ["H", 0.1667, 0.6667, 0.3593], ["H", 0.3333, 0.0, 0.3593], ["H", 0.1667, 0.1667, 0.3593], ["H", 0.3333, 0.5, 0.3593], ["H", 0.5, 0.8333, 0.3593], ["H", 0.5, 0.3333, 0.3593], ["H", 0.6667, 0.6667, 0.3593], ["H", 0.8333, 0.0, 0.3593], ["H", 0.6667, 0.1667, 0.3593], ["H", 0.8333, 0.5, 0.3593], ["H", 0.0, 0.8333, 0.3593], ["H", 0.0, 0.3333, 0.3593], ["Si", 1.0, 0.4972, 0.9993], ["Si", 0.1582, 0.8262, 0.9993], ["Si", 0.9989, 0.998, 0.9993], ["Si", 0.1705, 0.3336, 0.9984], ["Si", 0.3354, 0.6669, 0.0009], ["Si", 0.3333, 0.1654, 0.9991], ["Si", 0.502, 0.5016, 0.9999], ["Si", 0.6672, 0.836, 0.9999], ["Si", 0.4969, 0.9973, 0.0006], ["Si", 0.6653, 0.3327, 0.0009], ["Si", 0.8315, 0.663, 0.0023], ["Si", 0.8341, 0.1647, 0.9988], ["C", 0.1663, 0.6645, 0.0141], ["C", 0.3303, 0.9967, 0.0136], ["C", 0.1671, 0.1657, 0.0135], ["C", 0.3349, 0.4997, 0.0143], ["C", 0.5, 0.8338, 0.0148], ["C", 0.4992, 0.3335, 0.0141], ["C", 0.6655, 0.6675, 0.0145], ["C", 0.8338, 0.0002, 0.0143], ["C", 0.6657, 0.1644, 0.0137], ["C", 0.8334, 0.497, 0.0151], ["C", 0.9977, 0.8322, 0.0152], ["C", 0.0011, 0.3309, 0.0136], ["Si", 0.1662, 0.6661, 0.0576], ["Si", 0.3324, 0.9991, 0.0575], ["Si", 0.1666, 0.1665, 0.0572], ["Si", 0.3332, 0.4994, 0.0577], ["Si", 0.5, 0.8335, 0.058], ["Si", 0.4995, 0.3334, 0.0577], ["Si", 0.666, 0.667, 0.0579], ["Si", 0.8336, 0.0002, 0.0576], ["Si", 0.6668, 0.166, 0.0576], ["Si", 0.8337, 0.4992, 0.0581], ["Si", 0.9999, 0.8336, 0.058], ["Si", 0.0002, 0.3325, 0.0572], ["C", 0.1667, 0.5, 0.0722], ["C", 0.3333, 0.8333, 0.0722], ["C", 0.1667, 1.0, 0.0722], ["C", 0.3333, 0.3333, 0.0722], ["C", 0.5, 0.6667, 0.0722], ["C", 0.5, 0.1667, 0.0722], ["C", 0.6667, 0.5, 0.0722], ["C", 0.8333, 0.8333, 0.0722], ["C", 0.6667, 1.0, 0.0722], ["C", 0.8333, 0.3333, 0.0722], ["C", 0.0, 0.6667, 0.0722], ["C", 0.0, 0.1667, 0.0722], ["Si", 0.1667, 0.5, 0.1157], ["Si", 0.3333, 0.8333, 0.1157], ["Si", 0.1667, 1.0, 0.1157], ["Si", 0.3333, 0.3333, 0.1157], ["Si", 0.5, 0.6667, 0.1157], ["Si", 0.5, 0.1667, 0.1157], ["Si", 0.6667, 0.5, 0.1157], ["Si", 0.8333, 0.8333, 0.1157], ["Si", 0.6667, 1.0, 0.1157], ["Si", 0.8333, 0.3333, 0.1157], ["Si", 0.0, 0.6667, 0.1157], ["Si", 0.0, 0.1667, 0.1157], ["C", 0.1667, 0.6667, 0.1302], ["C", 0.3333, 0.0, 0.1302], ["C", 0.1667, 0.1667, 0.1302], ["C", 0.3333, 0.5, 0.1302], ["C", 0.5, 0.8333, 0.1302], ["C", 0.5, 0.3333, 0.1302], ["C", 0.6667, 0.6667, 0.1302], ["C", 0.8333, 0.0, 0.1302], ["C", 0.6667, 0.1667, 0.1302], ["C", 0.8333, 0.5, 0.1302], ["C", 0.0, 0.8333, 0.1302], ["C", 0.0, 0.3333, 0.1302], ["Si", 0.1667, 0.6667, 0.1736], ["Si", 0.3333, 0.0, 0.1736], ["Si", 0.1667, 0.1667, 0.1736], ["Si", 0.3333, 0.5, 0.1736], ["Si", 0.5, 0.8333, 0.1736], ["Si", 0.5, 0.3333, 0.1736], ["Si", 0.6667, 0.6667, 0.1736], ["Si", 0.8333, 0.0, 0.1736], ["Si", 0.6667, 0.1667, 0.1736], ["Si", 0.8333, 0.5, 0.1736], ["Si", 0.0, 0.8333, 0.1736], ["Si", 0.0, 0.3333, 0.1736], ["C", 1.0, 0.5, 0.1879], ["C", 0.1667, 0.8333, 0.1879], ["C", 0.0, 0.0, 0.1879], ["C", 0.1667, 0.3333, 0.1879], ["C", 0.3333, 0.6667, 0.1879], ["C", 0.3333, 0.1667, 0.1879], ["C", 0.5, 0.5, 0.1879], ["C", 0.6667, 0.8333, 0.1879], ["C", 0.5, 1.0, 0.1879], ["C", 0.6667, 0.3333, 0.1879], ["C", 0.8333, 0.6667, 0.1879], ["C", 0.8333, 0.1667, 0.1879], ["Si", 1.0, 0.5, 0.2315], ["Si", 0.1667, 0.8333, 0.2315], ["Si", 0.0, 0.0, 0.2315], ["Si", 0.1667, 0.3333, 0.2315], ["Si", 0.3333, 0.6667, 0.2315], ["Si", 0.3333, 0.1667, 0.2315], ["Si", 0.5, 0.5, 0.2315], ["Si", 0.6667, 0.8333, 0.2315], ["Si", 0.5, 1.0, 0.2315], ["Si", 0.6667, 0.3333, 0.2315], ["Si", 0.8333, 0.6667, 0.2315], ["Si", 0.8333, 0.1667, 0.2315], ["C", 0.1667, 0.6667, 0.246], ["C", 0.3333, 0.0, 0.246], ["C", 0.1667, 0.1667, 0.246], ["C", 0.3333, 0.5, 0.246], ["C", 0.5, 0.8333, 0.246], ["C", 0.5, 0.3333, 0.246], ["C", 0.6667, 0.6667, 0.246], ["C", 0.8333, 0.0, 0.246], ["C", 0.6667, 0.1667, 0.246], ["C", 0.8333, 0.5, 0.246], ["C", 0.0, 0.8333, 0.246], ["C", 0.0, 0.3333, 0.246], ["H", 0.1667, 0.6667, 0.2705], ["H", 0.3333, 0.0, 0.2705], ["H", 0.1667, 0.1667, 0.2705], ["H", 0.3333, 0.5, 0.2705], ["H", 0.5, 0.8333, 0.2705], ["H", 0.5, 0.3333, 0.2705], ["H", 0.6667, 0.6667, 0.2705], ["H", 0.8333, 0.0, 0.2705], ["H", 0.6667, 0.1667, 0.2705], ["H", 0.8333, 0.5, 0.2705], ["H", 0.0, 0.8333, 0.2705], ["H", 0.0, 0.3333, 0.2705], ["O", 0.9737, 0.8022, 0.7111], ["Ti", 0.7443, 0.4895, 0.8116], ["O", 0.8405, 0.1691, 0.6681], ["Hf", 0.6906, 0.1275, 0.705], ["O", 0.5412, 0.9388, 0.7255], ["Hf", 0.802, 0.8275, 0.6979], ["N", 0.0015, 0.4867, 0.9596], ["O", 0.2016, 0.63, 0.7792], ["N", 0.8309, 0.1621, 0.9576], ["O", 0.2457, 0.6585, 0.8983], ["O", 0.5231, 0.0055, 0.6673], ["O", 0.5467, 0.7996, 0.7833], ["Ti", 0.7375, 0.9421, 0.7618], ["O", 0.405, 0.6597, 0.8477], ["N", 0.3357, 0.1588, 0.6722], ["N", 0.5804, 0.8584, 0.9026], ["Hf", 0.5569, 0.1714, 0.8735], ["Hf", 0.1705, 0.9904, 0.7014], ["N", 0.7422, 0.8296, 0.8405], ["N", 0.5628, 0.2042, 0.7243], ["O", 0.3424, 0.6656, 0.963], ["O", 0.4286, 0.4791, 0.7851], ["N", 0.991, 0.9957, 0.9594], ["O", 0.8835, 0.2825, 0.7245], ["O", 0.719, 0.3314, 0.8473], ["Ti", 0.0984, 0.0433, 0.8803], ["O", 0.9289, 0.0272, 0.8955], ["O", 0.3841, 0.5114, 0.9076], ["Hf", 0.3837, 0.8205, 0.8716], ["O", 0.5436, 0.3316, 0.9003], ["O", 0.4857, 0.4898, 0.6678], ["N", 0.1638, 0.4025, 0.7266], ["O", 0.0601, 0.8028, 0.7968], ["O", 0.8245, 0.0155, 0.7191], ["Hf", 0.3745, 0.7954, 0.7624], ["O", 0.818, 0.6732, 0.6666], ["O", 0.2099, 0.2041, 0.9051], ["O", 0.5068, 0.5062, 0.9612], ["Ti", 0.0506, 0.6424, 0.8213], ["N", 0.74, 0.6532, 0.7923], ["Hf", 0.3294, 0.5113, 0.6966], ["Ti", 0.6441, 0.9912, 0.9374], ["O", 0.9969, 0.0029, 0.67], ["O", 0.4003, 0.1468, 0.8406], ["N", 0.5829, 0.4976, 0.8419], ["O", 0.9827, 0.5284, 0.6681], ["Hf", 0.389, 0.3343, 0.9307], ["O", 0.4022, 0.9941, 0.8975], ["Hf", 0.8997, 0.347, 0.8675], ["Ti", 0.9111, 0.6016, 0.7], ["Hf", 0.616, 0.541, 0.7549], ["O", 0.4892, 0.9917, 0.961], ["O", 0.7236, 0.5139, 0.7186], ["Ti", 0.8914, 0.8315, 0.8135], ["O", 0.0822, 0.3048, 0.7818], ["O", 0.5657, 0.9971, 0.8507], ["N", 0.3427, 0.1655, 0.9594], ["Hf", 0.7307, 0.541, 0.8785], ["O", 0.6806, 0.744, 0.7359], ["N", 0.1834, 0.3403, 0.958], ["N", 0.1395, 0.819, 0.96], ["N", 0.1387, 0.1348, 0.7257], ["Hf", 0.7378, 0.9836, 0.8683], ["O", 0.6664, 0.3317, 0.9631], ["O", 0.8634, 0.4748, 0.8992], ["O", 0.1204, 0.9152, 0.9043], ["O", 0.8275, 0.657, 0.9653], ["Hf", 0.5168, 0.3206, 0.6938], ["O", 0.1687, 0.3445, 0.6679], ["Hf", 0.3681, 0.8412, 0.6938], ["O", 0.3305, 0.6633, 0.6654], ["O", 0.2729, 0.8999, 0.7249], ["Hf", 0.0162, 0.2115, 0.7026], ["Hf", 0.2345, 0.9762, 0.8137], ["O", 0.085, 0.4994, 0.8463], ["Hf", 0.5788, 0.6881, 0.9271], ["N", 0.8899, 0.9747, 0.7868], ["Hf", 0.9503, 0.8103, 0.9369], ["Hf", 0.5676, 0.6704, 0.8195], ["Hf", 0.3013, 0.981, 0.9381], ["Hf", 0.0306, 0.448, 0.757], ["O", 0.2469, 0.1644, 0.7906], ["N", 0.5939, 0.3534, 0.7854], ["N", 0.0675, 0.9949, 0.8384], ["Hf", 0.0147, 0.1687, 0.9347], ["O", 0.3894, 0.9801, 0.783], ["O", 0.0604, 0.3618, 0.9013], ["O", 0.6699, 0.3274, 0.6665], ["O", 0.1954, 0.8428, 0.6674], ["O", 0.0177, 0.5869, 0.729], ["Hf", 0.5681, 0.1633, 0.7684], ["Hf", 0.8164, 0.3431, 0.9367], ["O", 0.7163, 0.1036, 0.7697], ["O", 0.6643, 0.8271, 0.6669], ["Hf", 0.2458, 0.4758, 0.8686], ["O", 0.3569, 0.6817, 0.7226], ["N", 0.6588, 0.8491, 0.9602], ["Hf", 0.1827, 0.5272, 0.9367], ["N", 0.7375, 0.1745, 0.8989], ["N", 0.8982, 0.6299, 0.8433], ["O", 0.8955, 0.1736, 0.8441], ["O", 0.4288, 0.4187, 0.7252], ["Hf", 0.2439, 0.3013, 0.7552], ["O", 0.9153, 0.4861, 0.7941], ["Hf", 0.4085, 0.3276, 0.8207], ["N", 0.7539, 0.6948, 0.9081], ["O", 0.24, 0.8166, 0.8396], ["N", 0.2287, 0.3136, 0.8423], ["Hf", 0.0443, 0.1664, 0.8162]]}, "definitions": "The barrier for holes is the channel's valence edge less the insulator's, and that for electrons is the insulator's conduction edge less the channel's. By our own rule, the glass's valence edge passes over one filled level for every 20 anions, which in oxides usually puts it 0.2 to 0.7 eV under the highest, and with nitrogen can put it further. Its conduction edge passes over up to as many empty levels that are spread over fewer than ten atoms.", "run_times": ["r²SCAN and HSE06 on the channel's crystal (8 atoms): 8 s on 16 vCPUs (Intel Xeon).", "melt, quench and vibrations of the glass with PET-MAD, 6 runs (104 atoms): 1,511 to 1,883 s each on 4 vCPUs (AMD EPYC).", "r²SCAN relaxation of the glass in the DFT code, 6 runs (104 atoms): 272 to 624 s each on 16 vCPUs (AMD EPYC, Intel Xeon).", "levels of the glass in the DFT code, once with HSE06 and twice with dielectric-dependent PBE0, 6 runs (104 atoms): 432 to 703 s each on 16 vCPUs (AMD EPYC, Intel Xeon).", "melt and quench of the insulator on the channel with PET-MAD, 10 runs (277 atoms): 632 to 1,526 s each on 16 vCPUs (AMD EPYC, Intel Xeon).", "r²SCAN relaxation of the stack in the DFT code, 10 runs (373 atoms): 254 to 580 s each on 16 vCPUs (AMD EPYC, Intel Xeon)."]}